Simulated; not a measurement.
{"film": "amorphous InGaZnO₄ (cooled at 270 K/ps)", "defect": "one added H", "method": "Plane-wave PAW DFT in VASP 6.6.1, with the potentials In_d, Ga_d_GW, Zn, O and H, at 450 eV, in a periodic amorphous cell of about 72 metal atoms, made self-consistent at the one k-point (¼, ¼, ¼). Each run begins with a rough one in PBEsol, which in a charged cell gives a BRMIX warning, as it starts from neutral atoms. Every run is a single point at a structure that r²SCAN relaxed in our DFT code, in a cell that a learned potential had quenched. A defect's structure is a minimum from a search about one site. It needn't be the lowest there, nor its charge the stable one. The cell has one defect for about 100 O, and a uniform background cancels any charge. Its O are matched to the perfect film's by the least movement, which also names any vacant site, and a distance from the defect is from the nearest of that site and its H. r²SCAN and LAK are meta-GGAs, and HSE06 is a screened hybrid. A quadrupole coupling, as NMR sees it, is C_Q = eQV_zz/h, where V_zz is the largest principal value in size of the electric field gradient at the nucleus, with the atoms at rest and no spin. η is that tensor's asymmetry, from 0 to 1, and near 1 the sign of C_Q means little. Q is 2.85783 for ²H, −25.58 for ¹⁷O, 772 for ¹¹⁵In, 107 for ⁷¹Ga and 122 for ⁶⁷Zn, in mb (Pyykkö, Mol. Phys. 116, 1328, 2018), the last good to 8%. The cores are frozen, so their polarisation is left out. The atoms described are any H, any hydroxyl's O, the nearest metal to any H on metal and, where electrons are trapped, the nearby metal or pair of metals whose spheres gain most s electrons in r²SCAN. Beside an H, those must also match the metals that hold the electrons in our DFT code. If that leaves no O or no metal, the most changed one is added, which is that within 4 Å whose 1s level the defect moves most, up or down. In, Ga and Zn count as bonded to O within 2.65, 2.35 and 2.5 Å, and to H within 2.45, 2.2 and 2.25, and H to O within 1.3.", "film's_making": "The film is modelled by 8 cubic, periodic and stoichiometric cells of 168 atoms, with no surface and no hydrogen of their own. A learned potential cooled each from a melt, at 270 K/ps from 1,900 to 700 K, at no pressure. r²SCAN relaxed the cells to zero pressure, though a cube keeps a shear stress of about 1 GPa, and aged them: it put a vacancy (neutral, and +2) or a proton at each O, or a hydride beside each metal atom, relaxed, undid that and relaxed again, and kept any form that was over 0.04 eV lower with no O–O or metal–metal bond. A wider search can still find lower ones. A sputtered or ALD film isn't made so, and its structure may differ.", "known_errors": "Against PySCF's r²SCAN with all electrons in 11 small molecules, the gradients at In, Ga and Zn were on average 10 to 12% too small with the usual potentials, and 2 to 4% with semicore ones, which free the next s and p shells. With either they were about 4% too small at O, and 3% too large at H. In four cells of amorphous InGaZnO₄, semicore potentials raised In's by 10%, Ga's by 9% and Zn's by 4%. No value here is corrected for that. In five defects' cells with the usual potentials, a cutoff of 600 eV or four k-points moved an element's in r²SCAN by under 1% on average. No larger cell was tried, and no second code has repeated a film.", "lab_check": "Against seven measured couplings of Zn, Ga and O in crystalline oxides and hydroxides, r²SCAN's median miss was 20%, which misses our bar of 15%, LAK's 20% and HSE06's 18%. r²SCAN's were 20 to 26% too small at three Ga, 43% at the one Zn, and up to 17% too large at three O. With semicore potentials, which we tried afterwards, its median miss was 18%. We found none at In or H, or in a film.", "series": "Quadrupole couplings: added H atoms in amorphous InGaZnO₄ (cooled at 270 K/ps)", "cell": {"name": "cell 2, site 153", "atoms_with_no_defect": "In24 Ga24 Zn24 O96", "side_Å": 13.05, "film's_density_g/cm³": 5.75}, "charge": "+1", "hydrogen_is": "a hydroxyl", "atoms_within_4_Å_of_the_defect_or_described_below,_by_their_numbers_in_this_cell,_xyz_in_Å": "H 168: 0.00 0.00 0.00; O 143: -0.52 0.88 -0.13; O 152: 0.72 -1.24 0.31; Zn 56: -2.00 0.54 1.13; Zn 57: 0.72 2.39 0.26; Zn 64: 0.03 -1.36 2.18; Ga 45: 0.02 -2.45 -0.87; O 94: -1.13 -1.38 -1.89; In 19: 2.31 -0.47 -1.15; In 15: -0.88 1.34 -2.18; O 166: -1.01 0.16 2.66; O 83: 0.96 0.41 -2.73; O 147: 2.35 1.69 -0.61; O 101: 1.87 1.45 2.19; O 124: 1.47 -2.30 -2.08; O 127: -3.50 -0.24 0.08; Ga 38: -2.93 -1.24 -1.57; O 98: -0.29 3.28 -1.36; O 133: -2.79 2.39 0.58; O 100: 3.67 -0.54 0.51; O 118: -3.00 0.84 -2.17; O 80: 1.87 -1.50 3.04", "nuclei": [{"nucleus": "²H of atom 168", "is": "a hydroxyl's H", "neighbours_(and_how_many_O_each_metal_has)": "nearest O at 1.030 and 1.47 Å; its O has Zn at 1.98 Å (4 O), Zn at 1.99 Å (5 O), In at 2.13 Å (5 O)", "C_Q_MHz": {"r²SCAN": 0.13, "LAK": 0.124, "HSE06": 0.129}, "η": {"r²SCAN": 0.09, "LAK": 0.1, "HSE06": 0.09}}, {"nucleus": "¹⁷O of atom 143", "is": "a hydroxyl's O", "neighbours_(and_how_many_O_each_metal_has)": "Zn at 1.98 Å (4 O), Zn at 1.99 Å (5 O), In at 2.13 Å (5 O); H at 1.030 Å", "from_the_defect_Å": 1.03, "in_the_perfect_film": "Zn at 1.89 Å (4 O), Zn at 1.97 Å (5 O), In at 2.09 Å (6 O)", "moved_from_there_Å": 0.47, "in_the_perfect_film_in_r²SCAN": {"C_Q_MHz": 1.73, "η": 0.39}, "C_Q_MHz": {"r²SCAN": -2.76, "LAK": -3.05, "HSE06": -2.8}, "η": {"r²SCAN": 0.12, "LAK": 0.14, "HSE06": 0.12}}, {"nucleus": "⁷¹Ga of atom 45", "is": "the most changed metal within 4 Å", "neighbours": "O at 1.82, 1.83, 1.87 and 1.89 Å; nearest metal In at 3.01 Å", "from_the_defect_Å": 2.6, "in_the_perfect_film": "O at 1.78, 1.85, 1.85 and 1.87 Å; nearest metal In at 3.03 Å", "moved_from_there_Å": 0.18, "in_the_perfect_film_in_r²SCAN": {"C_Q_MHz": -17.5, "η": 0.91}, "C_Q_MHz": {"r²SCAN": -18.3, "LAK": -18.3, "HSE06": -19.2}, "η": {"r²SCAN": 0.78, "LAK": 0.78, "HSE06": 0.77}}], "other_atoms_within_4_Å": {"columns": "the atom (and its neighbours), its distance from the defect in Å, C_Q in MHz in the perfect film in r²SCAN, the same here in r²SCAN, LAK and HSE06, and η here in r²SCAN", "rows": ["O 152 (InGaZn) 1.46 4.54 3.83 3.60 3.98 0.43", "Zn 56 (4 O) 2.36 25.8 -27.4 -27.7 -29.1 0.88", "Zn 57 (5 O) 2.51 -21.7 14.8 15.2 15.3 0.87", "Zn 64 (4 O) 2.57 24.7 -17.0 -17.3 -18.0 0.71", "O 94 (InGa2, was In2Ga2) 2.60 4.40 4.63 4.37 4.81 0.45", "In 19 (6 O, was 5 O) 2.63 298 -122 -120 -129 0.87", "In 15 (5 O, was 6 O) 2.70 -270 -209 -208 -218 0.77", "O 166 (Zn3, was Zn4) 2.85 2.89 5.54 5.19 5.71 0.72", "O 83 (In3Zn) 2.92 2.04 2.58 2.50 2.64 0.14", "O 147 (In2Zn2) 2.96 -2.43 -2.12 -2.05 -2.18 0.28", "O 101 (InGaZn2) 3.22 2.94 2.81 2.64 2.93 0.43", "O 124 (In3Ga) 3.43 3.08 1.63 1.46 1.68 0.36", "O 127 (InGa2Zn) 3.51 1.78 2.06 2.03 2.02 0.53", "Ga 38 (5 O) 3.55 -10.8 -12.5 -12.6 -13.0 0.84", "O 98 (In2Zn2) 3.56 3.20 1.93 1.85 2.07 0.57", "O 133 (InGaZn2) 3.72 -1.28 2.84 2.70 2.97 0.42", "O 100 (In2Ga) 3.75 3.29 3.18 2.94 3.35 0.47", "O 118 (In2Ga2) 3.80 2.84 3.24 3.09 3.34 0.27", "O 80 (InGaZn2, was In2GaZn) 3.87 3.56 -2.61 -2.50 -2.72 0.99"]}, "run_times": ["r²SCAN ground state, with core levels and field gradients, in VASP, 2 runs (168 to 169 atoms): 606 to 799 s each on 16 vCPUs (AMD EPYC, Intel Xeon).", "LAK ground state, with core levels and field gradients, in VASP (169 atoms): 898 s on 16 vCPUs (AMD EPYC).", "HSE06 ground state, with core levels and field gradients, in VASP (169 atoms): 3,652 s on 16 vCPUs (AMD EPYC)."]}